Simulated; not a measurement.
{"formula": "Sr2Mn3Bi2O2", "space_group": "I4/mmm", "property": "surface energy and work function", "of": {"face": "(1 1 2)", "terminations": ["half a plane of Mn, with Sr at 0.45 Å beneath it as cut", "half a plane of Mn, with Sr at 0.45 Å beneath it as cut"], "pattern": "2 of 2 that end so"}, "method": {"name": "r²SCAN on a slab", "program": "dft", "known_error": "In our r²SCAN tests on four faces of Fe and Ni, work functions were 0.25 to 1.0 eV too low, and Fe's mean surface energy matched measurement; other magnets' are untested."}, "notes": ["The slab was started in the crystal's magnetic order, and no other was tried at the face.", "The surface stress is rough: in our test on one face of a metal, it went from 0.8 to 1.9 N/m with the mesh and the thickness.", "The moments are sizes, for each element's outermost atoms, however deep those lie. Each is within a sphere whose radius is about 0.4 of its atom's shortest bond, so a change in that bond at the face changes the value by that alone.", "The cut leaves half of one plane on each side, and a face that ends in a whole plane can have very different values.", "The slab's two sides end in the same planes, but their atoms may lie differently, so its energy and stress are their means, and any pair of numbers has one for each.", "The slab is bare and stoichiometric. A learned potential (PET-OMat) chose its cut and starting positions, from which r²SCAN relaxed it, with its middle held. A reconstruction may have been missed, and no other thickness was tried.", "The values leave out spin–orbit coupling.", "The remaining notes are on the crystal's structure and ground state.", "r²SCAN can give a metal moments that are too large, or that the real one lacks, and can choose the wrong order.", "r²SCAN's large moments on Mn made several metals' volumes over 5% too large in our tests."], "caution": "Some of these results are doubtful; see the notes after them.", "values": {"mean_surface_energy_J_per_m2": 0.83, "work_function_eV": [3.15, 3.19], "mean_tensile_surface_stress_averaged_over_directions_N_per_m": 1.0, "outer_atoms_move_out_from_slab_middle_A": [{"Mn": {"least": -0.47, "greatest": -0.35}}, {"Mn": -0.33}], "moment_within_spheres_of_topmost_atoms_μB": [{"Mn": {"least": 3.66, "greatest": 4.33}}, {"Mn": {"least": 3.85, "greatest": 4.41}}], "their_moment_within_spheres_in_the_crystal_μB": [{"Mn": 4.09}, {"Mn": 4.09}]}, "structure": {"cell": {"a": 4.264, "c": 20.61}, "sites": [["Sr", "4e", 0, 0, 0.4226], ["Mn", "2a", 0, 0, 0], ["Mn", "4d", 0, 0.5, 0.25], ["Bi", "4e", 0, 0, 0.1623], ["O", "4c", 0, 0.5, 0]], "relaxed_in": "r²SCAN", "starting_structure": "a calculated one from the Materials Project", "slab": {"atoms": 72, "thickness_A": 11.6, "surface_cell": {"a": 6.03, "b": 21.47, "gamma": 90.1}}}, "ground_state": {"method": "r²SCAN", "program": "dft", "energy_above_hull_meV_per_atom": 4, "magnetic_order": "antiferromagnetic"}, "notes_on_the_results": {"notes": ["Relaxing forms new Mn–Mn bonds of 2.99 Å in place of severed ones.", "It moves Mn atoms by up to 1.6 Å, so the values are of a face that has rearranged, and may no longer end as it was cut.", "The cut breaks 7.7 Mn–Bi (2.79 to 3.35 Å), 6.2 Mn–Mn (3.02 Å), 6.2 Sr–Bi (3.49 Å), 6.2 Sr–O (2.66 to 2.67 Å) and 3.1 Mn–O (2.13 to 2.14 Å) bonds per nm², for the two new faces together.", "Another cut of this face gives 0.92 J/m², as the mean of its two sides.", "Another cut of this face gives 0.86 J/m², as the mean of its two sides.", "The remaining notes are on the crystal's structure and ground state.", "In its magnetic order, a distortion strains the crystal by up to 0.3%, which is averaged out in the structure that is given.", "The ground state's bands, in r²SCAN, touch or overlap only slightly, and that functional can close a real gap."]}, "run_times": {"this_property": ["The learned potential PET-OMat, first guess at the structure, which DFT may not use (18 atoms): 11 s on 4 vCPUs (Intel Xeon).", "The learned potential PET-OMat, screening and relaxations of candidate slabs, 5 runs: from 57 s (at most 96 atoms, 1 face) to 2.6 min (at most 96 atoms, 12 faces) on 16 vCPUs (AMD EPYC), summing to 8.3 min.", "r²SCAN relaxation in a fixed cell, 5 runs (spin-polarised, cell with vacuum): from 2.6 min (18 atoms, 81 k-points, 6 steps) to 17 min (72 atoms, 12 k-points, 10 steps) on 16 vCPUs, summing to 63 min.", "r²SCAN single point, 8 runs (spin-polarised): from 35 s (18 atoms, 594 k-points) to 19 min (72 atoms, 27 k-points, cell with vacuum) on 16 vCPUs, summing to 44 min.", "Together these used 31 vCPU-hours.", "These runs were for 5 cuts of its faces together."]}}